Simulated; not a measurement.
{"subject": "Segregation of H as an interstitial to the coincidence interface of Pnma NiSi(010) with Ta-terminated WC-type TaN(0001)", "series": ["Guests as interstitials at the coincidence interface of Pnma NiSi(010) with Ta-terminated WC-type TaN(0001), in which the guest changes", "H as an interstitial at the interfaces of NiSi (MnP type), in which the other material or the faces that meet changes"], "method": "Plane-wave PAW r²SCAN, at a cutoff of 510 eV, with no spin–orbit coupling, zero-point energy or entropy. The periodic cell has 277 sites and one guest for every 1.42 nm² of the interface, 7.6 Å from its images. Its size is fixed, and its second interface, whose atoms are held, is 12.4 Å away across the NiSi. The learned potential PET-MAD proposed forms at the interface from 66 starts. r²SCAN relaxed 6 of those forms, mostly the likeliest to be lowest. The perfect crystal, in a cell of 96 sites, was searched likewise. Throughout, the perfect crystal included, the guest is an added atom. It may prefer another sort of site, which isn't compared here. A guest beside a vacancy wasn't tried, and a large one may lie lower there. Nor was it tried on the sites of the TaN or inside that, where it may lie lower. Relaxations ran to 0.015 eV/Å, looser than the program's default, on 3 k-points with a Gaussian smearing of 0.25 eV. Each energy is a single point on 19 k-points, at a smearing of 0.15 eV, with a search for lower electronic states, extrapolated to no smearing. In those the program solves a few k-points and interpolates to the rest, which isn't its default, and the search's trials take a coarser mesh. The other cells' meshes are about as dense. The other methods are such single points on r²SCAN's lowest structures, scaled to their own volume of NiSi: PBEsol (480 eV, lengths × 0.9978) and RPBE (480 eV, lengths × 1.0162). Neighbours are an element's atoms up to 1.25 times as far as its nearest. A segregation energy is a form's energy less that of the guest's lowest form in the perfect crystal, so a negative one means that the interface binds it. Whether the guest would dissolve or precipitate isn't tested.", "known_errors": "In our tests on 6 cases at interfaces, twice the area moved the lowest segregation energy by 0.04 eV on average (8% of the mean size, and at most 0.11 eV), and the change in the work of separation by 0.07 eV on average (8% of the mean size, and at most 0.18 eV). Harder searches on other potentials found a form over 0.05 eV lower, in the bulk or at the interface, in none of 20 random cases, and on the faces in 4 of 20. None of those tests had a compound wire or SiO2. An added guest in a conducting compound has many forms. ", "lab_check": "Too few measurements could be compared to pass or fail our segregation energies at interfaces. Against the only one, a loosely measured enthalpy at Al's interface with Al₂O₃, r²SCAN bound the guest too weakly, by 57% of the measured size.", "clean_interface": {"method": "r²SCAN", "surface_cells_of_wire_and_partner": [5, 19], "angle_between_their_shortest_lattice_vectors_deg": 7.4, "wire_strain_percent": 0, "partner_principal_strains_percent": [3.5, -3.0], "wire_thickness_A": 12.4, "partner_thickness_A": 10.9, "wire_atoms_in_a_full_layer": 20, "wire_atoms_added_at_the_interface": 4, "wires_outer_layers": [{"atoms": 24, "spacing_from_the_partners_first_layer_A": 2.2}], "pairs_across_the_interface": {"Ni-N": {"shortest_A": 3.49}, "Ni-Ta": {"shortest_A": 2.49, "within_3.53_A": {"pairs_per_nm2": 27.4, "mean_A": 2.88}}, "Si-N": {"shortest_A": 3.63}, "Si-Ta": {"shortest_A": 2.53, "within_3.37_A": {"pairs_per_nm2": 25.3, "mean_A": 2.79}}}, "work_of_separation_J_m2": 4.55, "parted_face": "The faces keep the interface's own arrangement or number of atoms, so they aren't both perfect.", "work_of_adhesion_against_a_perfect_face_J_m2": 4.51, "work_of_parting_one_layer_within_the_wire_J_m2": 3.08, "found_by": "learned potentials' searches over translations and the number of the wire's formula units, with the lowest forms relaxed in r²SCAN. The orientation and termination were chosen, and the interface was kept sharp.", "antisites": "The clean interface already has Si near a site of the crystal's Ni (1.1 Å from the plane). Sites here are named by their atoms in the clean cell. So a guest or vacancy in such an atom's place is really on the other sublattice, and its binding includes that antisite's removal, while the other element in its place restores the crystal's order."}, "in_the_perfect_crystal": [{"form": "interstitial", "r²SCAN": {"nearest_site_of_the_clean_cell_A": 1.66, "guest_to_neighbours_A": {"Ni": [1.67, 1.74, 1.74], "Si": [1.9, 1.99]}, "guest_Voronoi_volume_A3": 7.3, "largest_move_of_the_host_A": 0.15, "guest_Bader_charge_e": -0.29}}, {"form": "interstitial", "r²SCAN": {"nearest_site_of_the_clean_cell_A": 1.58, "guest_to_neighbours_A": {"Ni": [1.59, 1.6], "Si": [1.82, 1.82]}, "guest_Voronoi_volume_A3": 7.4, "largest_move_of_the_host_A": 0.17, "guest_Bader_charge_e": -0.45, "above_the_lowest_eV": 0.24}}], "at_the_interface": [{"form": "interstitial, 0.3 Å from the plane, towards the TaN", "such_places_per_nm2": 0.7, "r²SCAN": {"nearest_site_of_the_clean_cell_A": 1.89, "guest_to_neighbours_A": {"Ta": [1.9, 1.93, 1.95], "Ni": [2.43, 2.57], "Si": [2.43, 2.78]}, "guest_Voronoi_volume_A3": 10.2, "largest_move_of_the_host_A": 0.11, "guest_Bader_charge_e": -0.61, "segregation_energy_eV": -1.28}}, {"form": "interstitial, on the plane", "such_places_per_nm2": 0.7, "r²SCAN": {"nearest_site_of_the_clean_cell_A": 1.63, "guest_to_neighbours_A": {"Ni": [1.79], "Ta": [1.95, 2.04, 2.08], "Si": [2.28]}, "guest_Voronoi_volume_A3": 9.4, "largest_move_of_the_host_A": 0.39, "guest_Bader_charge_e": -0.49, "segregation_energy_eV": -1.06}}, {"form": "interstitial, 0.2 Å from the plane, towards the TaN", "such_places_per_nm2": 0.7, "r²SCAN": {"nearest_site_of_the_clean_cell_A": 1.57, "guest_to_neighbours_A": {"Ni": [1.71], "Ta": [1.9, 1.93, 1.95]}, "guest_Voronoi_volume_A3": 9.3, "largest_move_of_the_host_A": 0.14, "guest_Bader_charge_e": -0.62, "segregation_energy_eV": -1.03}}, {"form": "interstitial, 0.4 Å from the plane, towards the TaN", "such_places_per_nm2": 0.7, "r²SCAN": {"nearest_site_of_the_clean_cell_A": 1.83, "guest_to_neighbours_A": {"Ta": [1.89, 1.91, 1.91], "Ni": [2.02], "Si": [2.16]}, "guest_Voronoi_volume_A3": 9.1, "largest_move_of_the_host_A": 0.09, "guest_Bader_charge_e": -0.6, "segregation_energy_eV": -0.93}}, {"form": "interstitial, 0.5 Å from the plane, towards the TaN", "such_places_per_nm2": 0.7, "r²SCAN": {"nearest_site_of_the_clean_cell_A": 1.76, "guest_to_neighbours_A": {"Ta": [1.85, 1.85, 1.92], "Ni": [2.14], "Si": [2.39, 2.53]}, "guest_Voronoi_volume_A3": 9.0, "largest_move_of_the_host_A": 0.1, "guest_Bader_charge_e": -0.61, "segregation_energy_eV": -0.85}}, {"form": "interstitial, 0.8 Å from the plane", "such_places_per_nm2": 0.7, "r²SCAN": {"nearest_site_of_the_clean_cell_A": 1.78, "guest_to_neighbours_A": {"Si": [1.74], "Ta": [1.83], "Ni": [1.87]}, "guest_Voronoi_volume_A3": 9.3, "largest_move_of_the_host_A": 0.14, "guest_Bader_charge_e": -0.55, "segregation_energy_eV": -0.75}}], "lowest_form": {"segregation_energy_eV": {"r²SCAN": -1.28, "PBEsol": -1.21, "RPBE": -1.19}, "agreement": "The methods agree on the sign. In r²SCAN, PBEsol and RPBE the interface binds the guest. They span 0.09 eV, or 7% of the largest."}, "cohesion": {"method": "The cell is parted between its two materials by 13 Å of vacuum, with a dipole correction, and relaxed. The change in the work of separation is the guest's energy on the faces less that in its lowest form at the interface (Rice and Wang's measure), so a positive one strengthens it and a negative one embrittles it. This is ideal brittle parting, with no plasticity, and it matters only as far as the guest gathers there. r²SCAN relaxed 8 of the potential's forms on the faces. The two materials stay joined at the cell's second interface.", "lab_check": "This sort missed its lab check, of the sign of a guest's effect on adhesion. With the guest in the lowest form that counted on either face, r²SCAN (in some cases r²SCAN+rVV10) had the right sign in 12 of 13 cases where it lowers a measured adhesion, and in 6 of 11 where it raises one (3 of 11 before we found values on oxides' faces unsound, and stopped counting them). With the guest kept on the wire's face those were 9 of 13 and 9 of 11. Most of the measurements are loose, and a bare face can be far more reactive than a real one.", "doubts": ["Some of these results are doubtful; see the notes after them."], "with_the_guest_on_the_face_of_the_wire": {"form": "added, 0.9 Å beyond the outermost plane of the face of NiSi", "r²SCAN": {"guest_to_neighbours_A": {"Ni": [1.59, 1.68]}, "largest_move_of_the_host_A": 0.16, "guest_Bader_charge_e": -0.26, "change_in_work_function_eV": 0.05, "segregation_energy_eV": -1.49}, "change_in_work_of_separation_eV_per_guest": {"r²SCAN": -0.21, "PBEsol": -0.14, "RPBE": -0.13}, "at_this_coverage": {"r²SCAN": {"J_m2": -0.02, "percent_of_the_clean_work": -0.5}}, "agreement": "The methods agree on the sign. In r²SCAN, PBEsol and RPBE it lowers the work of this parting, which isn't the easiest. They span 0.08 eV, or 38% of the largest."}, "with_the_guest_on_the_face_of_the_other_material": {"form": "added, 1.0 Å beyond the outermost plane of the face of TaN", "r²SCAN": {"guest_to_neighbours_A": {"Ta": [1.99, 1.99, 1.99]}, "largest_move_of_the_host_A": 0.03, "guest_Bader_charge_e": -0.67, "change_in_work_function_eV": -0.01, "segregation_energy_eV": -2.5}, "change_in_work_of_separation_eV_per_guest": {"r²SCAN": -1.22, "PBEsol": -1.11, "RPBE": -1.14}, "at_this_coverage": {"r²SCAN": {"J_m2": -0.14, "percent_of_the_clean_work": -3.0}}, "agreement": "The methods agree on the sign. In r²SCAN, PBEsol and RPBE it lowers the work of separation of the interface. They span 0.11 eV, or 9% of the largest."}, "notes_on_the_results": {"doubts": ["In r²SCAN, on the faces, the cell without the guest is magnetic, which may be an artefact.", "The clean NiSi parts more easily within itself, so this isn't where the joint would break, and its own atoms may also gain by staying on the other face."]}}, "structure": {"about": "The lowest form at the interface, relaxed in r²SCAN, in Å, from the guest outwards. The interface is normal to z.", "cell": [[5.11, 5.57, 0.0], [-15.33, 11.14, 0.0], [-0.8, 1.39, 23.283]], "atoms": "H 0.00 0.00 0.00; Ta 1.35 1.01 0.87; Ta 0.29 -1.69 0.88; Ta -1.55 0.79 0.89; Ni 1.46 -1.25 -1.49; Si 0.00 2.04 -1.32; Ni -1.01 -1.91 -1.40; Si -2.39 -0.10 -1.42; N -1.32 -0.92 2.32; N -0.22 1.72 2.34; N 1.62 -0.65 2.33; Si -0.21 -0.67 -3.08; Ni 2.25 2.21 -1.15; Si 3.08 0.19 -1.33; Ta -2.69 -1.84 0.86; Ni -2.41 2.19 -1.20; Ni 1.47 0.86 -3.10; Ta -0.52 3.42 0.88; Ta 3.22 -1.34 0.87; Ni -1.15 1.42 -3.19; Si 0.76 -3.36 -1.29; N 0.51 -3.29 2.34; N 2.68 2.01 2.31; Ta 0.26 -1.62 3.76; Ta 1.35 1.02 3.75; Ta -1.60 0.74 3.75; N -3.19 1.44 2.28; Ta 4.24 1.39 0.85; Ta -4.50 0.48 0.75; Ta 2.09 -4.01 0.87; Ni -4.26 -1.32 -1.40; Si 2.51 -2.55 -3.10; Ta -3.50 3.16 0.86; Si -1.50 4.43 -1.26; Ni 4.10 -2.12 -1.48; Si -2.74 -2.46 -3.16; Ni -3.71 0.88 -3.11; Ta -2.68 -1.90 3.74; N -4.27 -1.20 2.30; Ta -0.53 3.38 3.73; Ni 1.47 -1.26 -4.71; N 4.55 -0.35 2.31; Ta 3.21 -1.34 3.75; N -2.12 4.06 2.31; N 3.46 -3.00 2.33; Si 0.47 2.12 -4.73; Ni -1.11 -1.97 -4.75; Si -2.06 0.24 -4.85; Si -2.72 3.13 -3.29; Ni 4.11 1.50 -3.02; Ni 5.28 0.08 -1.12; Si -4.74 2.18 -1.39; N -1.34 -0.93 5.19; N -0.26 1.71 5.18; N 1.61 -0.65 5.20; Si 3.16 0.25 -4.67; Si 3.36 -4.57 -1.24; Ta 4.29 1.31 3.75; Si 0.61 -3.47 -4.68; Ta 2.13 -3.98 3.75; Ta -4.56 0.45 3.70; Ni 1.71 -4.76 -3.10; Ta -3.49 3.08 3.72; Ni -3.79 4.39 -1.55; Si 5.11 -0.73 -3.18; N 0.53 -3.29 5.20; N 2.69 2.00 5.19; Ni -3.74 -1.24 -4.80; N -3.22 1.42 5.16; Ta 5.01 -3.68 0.86; Ta -2.43 5.73 0.82; Ni -1.17 3.67 -4.96; Ta 6.12 -1.13 0.88; Si -5.45 -0.59 -3.28; Si -0.15 -0.65 -6.38; N 2.39 -5.67 2.30; Ni 1.53 0.86 -6.33; Ni 4.09 -1.94 -4.80; N -6.15 1.13 2.26; Ni 4.31 -4.02 -3.21; N -5.11 3.75 2.26; Ni -1.03 1.52 -6.53; N -4.29 -1.21 5.16; Ta 1.34 1.02 6.64; Ta 0.26 -1.62 6.66; Ta -1.62 0.74 6.64; N -2.15 4.06 5.15; N 4.56 -0.36 5.20; N 3.49 -3.00 5.19; Si -4.50 2.14 -4.94; Si 6.18 -3.04 -1.39; Ta -6.48 2.77 0.79; Ni -6.12 1.61 -3.37; Ta -2.42 5.72 3.70; Ta 6.17 -1.05 3.74; Si 2.44 -2.51 -6.40; Ta 5.09 -3.69 3.73; N 6.44 -2.73 2.30; Ta -2.69 -1.90 6.63; Si -2.72 -2.54 -6.41; Ta -0.54 3.37 6.60; Ta 3.22 -1.34 6.65; Ni -3.57 0.87 -6.57; Ta 4.00 -6.34 0.80; Si -7.27 1.41 -1.42; Ni -6.34 3.72 -1.74; Ni -3.66 4.35 -5.01; Ni -1.01 -4.04 -6.37; Ni 7.44 -1.08 -1.31; Ta -5.42 5.42 0.73; Ni 5.58 -5.29 -1.26; Si -2.69 3.07 -6.67; Si 3.27 -5.28 -4.80; N -4.05 6.39 2.25; Si -5.23 4.89 -3.35; N 5.37 -5.35 2.29; Ta -6.46 2.78 3.69; Si -2.00 5.89 -5.02; N 2.41 -5.64 5.17; Ta 2.15 -3.98 6.63; Ta 4.30 1.30 6.66; Ta -4.57 0.45 6.60; Ni -3.52 6.45 -3.31; Ta -3.50 3.07 6.61; Ni 1.59 -4.68 -6.41; N -6.18 1.13 5.14; N -5.11 3.76 5.14; Si 5.00 -0.62 -6.45; N -0.27 1.72 8.05; Ni 1.45 -1.23 -8.02; N -1.36 -0.92 8.08; N 1.62 -0.65 8.08; Ni -1.10 -1.95 -8.04; Ta 4.02 -6.32 3.70; Ni 6.69 -1.22 -4.86; Si 5.84 -3.39 -4.92; Si 0.63 2.09 -8.09; Si -1.97 0.22 -8.17; Si -4.75 6.81 -1.41; Si -5.26 -0.63 -6.59; Ta -5.38 5.42 3.68; Si 3.11 0.30 -8.04; Ni 4.15 -4.00 -6.49; N 6.45 -2.71 5.17; N 2.68 2.01 8.07; Si 0.61 -3.40 -8.03; Ta 8.04 -3.36 0.75; N 0.51 -3.29 8.10; Si 7.82 -2.36 -3.16; Si 5.22 -6.26 -3.30; N -3.24 1.42 8.06; Ni -6.18 3.67 -5.07; Ni 6.83 -4.51 -3.24; Ni -3.63 -1.27 -8.13; Ta -2.43 5.72 6.57; Ni 4.49 -7.72 -1.49; N -8.07 3.46 2.28; Si -7.81 3.12 -3.46; Ni -1.02 3.65 -8.27; Ta 6.18 -1.05 6.63; N -4.04 6.39 5.13; Ta 5.11 -3.68 6.63; N 5.38 -5.34 5.16; N -4.29 -1.21 8.02; Ni -6.10 1.55 -6.69; Ni 4.01 -1.88 -8.09; Ta 6.96 -6.00 0.89; N -2.17 4.06 8.00; N 3.52 -3.01 8.06; N 4.57 -0.38 8.09; Si -7.15 5.96 -1.43; Ta 8.06 -3.39 3.69; Si -8.62 3.82 -1.31; N -6.99 6.11 2.27; Ta -6.46 2.78 6.59; Ta 1.33 1.02 9.51; Si -4.46 2.14 -8.33; Ta 0.19 -1.58 9.56; Ta -1.61 0.75 9.56; Ta -9.44 2.50 0.83; Si -0.13 -0.81 -9.77; Si -5.21 4.92 -6.74; Ni -0.90 1.44 -9.70; Ni 4.13 -7.47 -4.97; Ni 1.57 0.84 -9.77; N 9.40 -2.41 2.26; Ta 4.04 -6.32 6.58; Ni -3.54 6.45 -6.75; Ta -0.59 3.44 9.42; Ta -2.74 -1.89 9.50; Ta -5.38 5.42 6.58; N 2.45 -5.66 8.01; Ni -3.58 4.34 -8.41; Ta 3.18 -1.41 9.54; N -8.07 3.46 5.14; Si 3.16 -5.25 -8.12; N -6.21 1.13 8.00; Si -4.47 7.67 -5.03; N -5.10 3.75 8.02; Si 7.59 -2.49 -6.57; Si 2.34 -2.38 -9.80; Si -2.64 -2.54 -9.72; Si 5.03 -6.19 -6.67; Ta -9.42 2.48 3.70; Ta -8.34 5.12 3.72; Ni -0.98 -4.03 -9.64; Ta 2.12 -4.03 9.47; Ta -4.63 0.45 9.46; Ni 6.59 -1.19 -8.15; Ni -3.45 0.86 -9.93; Si 5.72 -3.35 -8.20; Ta 4.25 1.32 9.57; Ni 6.71 -4.68 -6.66; N -6.99 6.10 5.14; Ta -3.51 3.08 9.55; N 6.48 -2.71 8.05; Ni 9.32 -4.05 -3.34; Si -2.52 2.99 -9.98; Si -7.79 3.06 -6.77; Ni 6.63 -6.79 -5.09; Ni 1.55 -4.63 -9.68; Si -7.00 0.27 -8.40; Si 4.96 -0.61 -9.74; Ta 8.07 -3.38 6.59; Si 8.27 -5.25 -4.98; N 9.41 -2.41 5.14; N -4.04 6.39 8.00; Ni -6.17 3.64 -8.40; N 5.42 -5.32 8.02; Ni 4.07 -3.86 -9.76; Si -4.92 -0.87 -10.09; Ta -2.45 5.71 9.43; Ta 6.20 -1.02 9.52; Ta 5.17 -3.65 9.57; Ni 1.37 -1.16 -11.48; Ni -0.99 -2.19 -11.48; Ta -9.42 2.48 6.59; Ni -6.01 1.49 -10.04; Ta -8.34 5.12 6.59; Ta -6.53 2.80 9.48; Ni 4.01 -7.46 -8.29; Si -2.48 -0.39 -11.62; Si -0.60 2.35 11.64; N -8.09 3.46 8.01; Si 3.10 0.58 -11.54; Ta 4.07 -6.29 9.42; Ni 9.26 -4.03 -6.69; Ni -0.87 3.37 -11.60; Ta -5.39 5.37 9.45; Ni 3.88 -1.68 -11.44; N -6.99 6.09 8.01; Si 0.41 -4.14 -11.55; Ni 0.81 4.41 11.51; Si -5.18 4.95 -10.07; Ni -3.48 6.46 -10.16; N 9.46 -2.40 8.00; Si 4.83 -6.12 -9.95; Ni 6.56 -6.82 -8.45; Si 7.46 -2.42 -9.97; Ni 6.54 -4.61 -9.96; Si 3.05 -4.87 -11.43; Ni -3.45 4.31 -11.60; Si 8.25 -5.32 -8.36; Ta 8.14 -3.37 9.46; Si -9.63 2.12 -8.45; Si -7.75 3.04 -10.15; Ta -4.29 8.01 9.50; Si -5.20 3.54 11.62; Ni 6.44 -0.99 -11.50; Si 5.59 -3.21 -11.59; Ni 2.95 -5.79 11.63; Ta -8.35 5.12 9.48; Si -7.61 1.58 11.59; Ni 9.10 -4.05 -10.01; Ni -6.89 5.10 11.59; Ni 6.26 -6.85 -11.57; Si 7.96 -5.41 -11.62; Si 9.72 -2.06 11.57"}, "run_times": ["relaxations with the learned potential PET-MAD, which propose the guest's sites, 4 runs (96 to 277 atoms): 107 to 1,259 s each on 16 vCPUs (AMD EPYC).", "r²SCAN relaxation, 8 runs (96 to 97 atoms): 110 to 321 s each on 8 vCPUs (AMD EPYC).", "r²SCAN single point, with a search for lower electronic states, in the DFT code, 3 runs (96 to 97 atoms): 454 to 654 s each on 8 vCPUs (AMD EPYC).", "PBEsol stresses of the perfect crystal, for its lattice, in the DFT code (8 atoms): 54 s on 16 vCPUs (AMD EPYC).", "PBEsol single point, with a search for lower electronic states, in the DFT code, 2 runs (96 to 97 atoms): 291 to 303 s each on 8 vCPUs (AMD EPYC).", "RPBE stresses of the perfect crystal, for its lattice, in the DFT code (8 atoms): 49 s on 16 vCPUs (AMD EPYC).", "RPBE single point, with a search for lower electronic states, in the DFT code, 2 runs (96 to 97 atoms): 293 s each on 8 vCPUs (AMD EPYC).", "r²SCAN relaxation, 8 runs (277 to 278 atoms): 602 to 1,425 s each on 16 vCPUs (AMD EPYC, Intel Xeon).", "r²SCAN single point, with a search for lower electronic states, in the DFT code, 2 runs (277 atoms): 90 to 620 s each on one H200.", "r²SCAN single point, with a search for lower electronic states, in the DFT code, 9 runs (278 atoms): 88 to 825 s each on one H100.", "PBEsol single point, with a search for lower electronic states, in the DFT code, 3 runs (278 atoms): 49 to 77 s each on one H100.", "PBEsol single point, with a search for lower electronic states, in the DFT code, 2 runs (277 atoms): 42 to 70 s each on one H200.", "RPBE single point, with a search for lower electronic states, in the DFT code, 3 runs (278 atoms): 47 to 103 s each on one H100.", "RPBE single point, with a search for lower electronic states, in the DFT code, 2 runs (277 atoms): 54 to 83 s each on one H200.", "r²SCAN relaxation (277 atoms): 28 s on one H200.", "r²SCAN relaxation, 9 runs (277 to 278 atoms): 23 to 34 s each on one H100."]}